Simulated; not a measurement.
{"formula": "Sn13O10F6", "space_group": "C2/c", "property": "Mössbauer parameters", "of": {"nucleus": "119Sn"}, "method": {"name": "r²SCAN", "program": "dft", "known_error": "In our tests its isomer shifts missed 27 measured ones by 0.12 mm/s on average, and its splittings were typically a quarter off, and too large for tin(II)."}, "notes": ["The parameters are for atoms at rest. Velocities are for the γ ray of 23.87 keV. The splitting has the sign of eQVzz, for the excited level's tabulated quadrupole moment Q of −132 mb (Stone, IAEA, INDC(NDS)-0833, 2021). A site's number counts its element's sites in the structure's order.", "The isomer shift is against CaSnO₃ or SnO₂, from the density at the nucleus by a straight line that is fitted to the measured shifts of 27 sites. How well it ranks similar crystals hasn't been tested.", "Spin–orbit coupling is left out, which can move the gradients at and beside Sn. In our tests it moved some heavy elements' by next to nothing, and Bi's in Bi₂Se₃ by over half.", "The remaining notes are on the crystal's structure and ground state.", "The gap in r²SCAN is typically 20 to 30% too narrow, by our tests."], "caution": "The crystal's structure or ground state is in some doubt; see the notes after the results.", "structure": {"cell": {"a": 14.868, "b": 7.437, "c": 22.221, "beta": 94.62}, "sites": [["Sn", "4e", 0, 0.138, 0.25], ["Sn", "8f", 0.0385, 0.2235, 0.0197], ["Sn", "8f", 0.0934, 0.114, 0.6333], ["Sn", "8f", 0.0963, 0.2964, 0.7977], ["Sn", "8f", 0.1366, 0.029, 0.4081], ["Sn", "8f", 0.1679, 0.3764, 0.1539], ["Sn", "8f", 0.2288, 0.4101, 0.9443], ["O", "8f", 0.006, 0.0404, 0.9415], ["O", "8f", 0.0288, -0.0544, 0.3204], ["O", "8f", 0.1375, 0.1474, 0.1011], ["O", "8f", 0.1689, 0.1679, 0.9821], ["O", "8f", 0.1956, 0.2024, 0.8631], ["F", "8f", 0.0359, 0.4019, 0.8686], ["F", "8f", 0.1341, 0.0411, 0.2248], ["F", "8f", 0.1762, 0.509, 0.5698]], "relaxed_in": "r²SCAN", "starting_structure": "a calculated one from the Materials Project"}, "values": {"sites": {"Sn1": {"isomer_shift_mm_per_s": 2.89, "quadrupole_splitting_mm_per_s": 2.27, "Vzz_1e21_V_per_m2": -26.8, "asymmetry": 0.36, "Vzz_axis": "along b"}, "Sn2": {"isomer_shift_mm_per_s": 3.09, "quadrupole_splitting_mm_per_s": 1.71, "Vzz_1e21_V_per_m2": -20.6, "asymmetry": 0.11, "Vzz_axis": "at 47° to its shortest bond (to O)"}, "Sn3": {"isomer_shift_mm_per_s": 3.09, "quadrupole_splitting_mm_per_s": 2.0, "Vzz_1e21_V_per_m2": -23.7, "asymmetry": 0.35, "Vzz_axis": "at 58° to its shortest bond (to O)"}, "Sn4": {"isomer_shift_mm_per_s": 2.82, "quadrupole_splitting_mm_per_s": 2.45, "Vzz_1e21_V_per_m2": -29.4, "asymmetry": 0.18, "Vzz_axis": "at 55° to its shortest bond (to F)"}, "Sn5": {"isomer_shift_mm_per_s": 3.1, "quadrupole_splitting_mm_per_s": 1.93, "Vzz_1e21_V_per_m2": -22.1, "asymmetry": 0.57, "Vzz_axis": "at 57° to its shortest bond (to O)"}, "Sn6": {"isomer_shift_mm_per_s": 3.03, "quadrupole_splitting_mm_per_s": 2.64, "Vzz_1e21_V_per_m2": -31.6, "asymmetry": 0.21, "Vzz_axis": "at 54° to its shortest bond (to F)"}, "Sn7": {"isomer_shift_mm_per_s": 3.24, "quadrupole_splitting_mm_per_s": 1.72, "Vzz_1e21_V_per_m2": -20.6, "asymmetry": 0.23, "Vzz_axis": "at 45° to its shortest bond (to O)"}}, "mean_isomer_shift_mm_per_s": 3.05}, "ground_state": {"method": "r²SCAN", "program": "dft", "energy_above_hull_meV_per_atom": 76, "magnetic_order": "none"}, "notes_on_the_results": {"notes": ["By Löwdin's projections, Sn1's valence shell holds 1.64 s and 1.42 p electrons, of which the p orbital along the axis of Vzz holds 0.71 electrons, and the two across it 0.35 each on average; Sn4's valence shell holds 1.63 s and 1.43 p electrons, of which the p orbital along the axis of Vzz holds 0.70 electrons, and the two across it 0.36 each on average; Sn6's valence shell holds 1.68 s and 1.37 p electrons, of which the p orbital along the axis of Vzz holds 0.69 electrons, and the two across it 0.34 each on average. These counts move charge from anions to cations, so they compare only between sites with like neighbours, and to about 0.03 electron. In our tests such counts followed large changes of a gradient, but not always those of about 10%. In a few test crystals an s electron was worth about +3.6 mm/s of shift, and a p electron −0.4.", "The remaining notes are on the crystal's structure and ground state.", "The crystal's relaxation moved far from the starting structure."]}, "run_times": {"this_property": ["r²SCAN single point with electric field gradients (58 atoms, 50 k-points): 65 s on 16 vCPUs (Intel Xeon).", "r²SCAN single point (58 atoms, 50 k-points): 87 s on 16 vCPUs (Intel Xeon).", "Together these used 41 vCPU-minutes."]}}